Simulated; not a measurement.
{"formula": "Y2PdAl", "space_group": "P4/mmm", "property": "Bader charges", "method": {"name": "r²SCAN, with Bader's analysis of the density", "program": "our DFT code", "known_error": "In our tests on over 100 crystals, our DFT code's and VASP's mean charges of an element differed by 0.01 e in the median, and by about 0.3 e at most, in perchlorates, where our DFT code's match a calculation with all the electrons."}, "notes": ["A Bader charge is not an oxidation state: in a salt it's usually smaller, and in an alloy it also counts how the atoms share the space.", "Our own script averages the atoms' charges, and gives any maximum of the density on a bond between two like atoms of a non-metal or metalloid to those atoms.", "Electrons between the atoms, as in an electride, count as an atom's unless the density has a maximum there."], "caution": "The crystal's structure or ground state is in some doubt; see the notes after the results.", "structure": {"cell": {"a": 5.005, "c": 3.615}, "sites": [["Y", "2e", 0, 0.5, 0.5], ["Pd", "1a", 0, 0, 0], ["Al", "1c", 0.5, 0.5, 0]], "relaxed_in": "r²SCAN", "starting_structure": "a calculated one from the Alexandria database"}, "values": {"mean_charges_e": {"Y": 1.54, "Pd": -1.75, "Al": -1.32}, "mean_basin_volumes_Å3": {"Y": 16.6, "Pd": 29.4, "Al": 28.0}}, "ground_state": {"method": "r²SCAN", "program": "our DFT code", "energy_above_hull_meV_per_atom": 75, "magnetic_order": "none"}, "notes_on_the_results": {"notes": ["The remaining notes are on the crystal's structure and ground state.", "Another structure of this formula, one from Alexandria in space group P4/mmm too but with its atoms arranged differently, lies 30 meV per atom below the crystal."]}, "run_times": {"this_property": ["Our DFT code, r²SCAN single point with Bader charges (4 atoms, 2,304 k-points): 22 s on 4 vCPUs (Intel Xeon)."]}}